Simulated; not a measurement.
{"formula": "RaAc2PtO5", "space_group": "P4/mbm", "property": "refractive index and optical absorption", "method": {"name": "r²SCAN by independent particles, moved to HSE06's gap, without excitons, local fields, phonons or spin–orbit coupling", "program": "dft", "known_error": "In our tests on 54 crystals with direct gaps over 1.2 eV, it missed the refractive index measured below the gap by 3% on average, while Abbe numbers were about a quarter too high, and absorption near the edge was often only half the measured."}, "notes": ["If this gap lies between the filled and the empty d levels of Pt, excitations within that shell can absorb light far below it.", "The onsets share the error of HSE06's gap. We have no test on such crystals, and in our tests on nine compounds of Pd, Pt or Ir without moments, none an oxide, fluoride or chloride, HSE06 missed the measured gap by 0.3 eV on average, either way.", "The remaining notes are on the crystal's structure and ground state.", "Nearly all the compounds of Ra from which the hull is built are copies of like elements' compounds, so a missing competing phase is likelier than usual.", "In our tests on compounds of Rh, Ir, Pd, Pt or Au with oxygen or a halogen, the gap in r²SCAN was typically 30 to 50% narrower than HSE06's, which may itself be too wide.", "With spin–orbit coupling a gap in r²SCAN is usually too narrow, so it needn't be nearer the real one than the gap without."], "caution": "Some of these results are doubtful; see the notes after them.", "structure": {"cell": {"a": 7.162, "c": 6.03}, "sites": [["Ra", "2a", 0, 0, 0], ["Pt", "2d", 0, 0.5, 0], ["Ac", "4h", 0.1752, 0.6752, 0.5], ["O", "2b", 0, 0, 0.5], ["O", "8k", 0.3617, 0.8617, 0.2434]], "relaxed_in": "r²SCAN", "starting_structure": "a guess, made by putting other elements into another crystal's structure, with its cell estimated from like compounds, by learned potentials and a fit to DFT's volumes"}, "values": {"refractive_index_at_long_wavelengths": 2.18, "electronic_permittivity": 4.75, "refractive_index_at_589_nm": 2.24, "refractive_index_at_589_nm_by_polarisation": {"across c": 2.23, "along c": 2.26}, "birefringence_at_long_wavelengths": 0.026, "birefringence_at_589_nm": 0.029, "abbe_number": 26, "onset_of_direct_absorption_at_1_per_μm_eV": 4.05, "onset_above_band_gap_eV": 0.37, "onset_of_direct_absorption_at_10_per_μm_eV": 4.16, "direct_absorption_at_589_nm_per_μm": 0, "efficiency_of_an_ideal_solar_cell_0.5_μm_thick_by_direct_absorption_percent": 0.0}, "ground_state": {"method": "r²SCAN", "program": "dft", "energy_above_hull_meV_per_atom": 0, "magnetic_order": "none"}, "notes_on_the_results": {"notes": ["Every transition is moved up by 0.88 eV, which makes the least direct gap 4.05 eV, as in HSE06. The band gap in HSE06 is 3.68 eV, and without phonons nothing is absorbed between the two.", "The transition across r²SCAN's least direct gap, at M, is allowed: its Kane energy 2|p|²/m is 1.34 eV, as a mean over polarisations (1.2 across c and 1.6 along c). Several states lie at each end, and the Kane energy is summed over those at one end.", "Up to 11 eV, the mean ε₂, smoothed by 0.1 eV, has peaks of 2.1 at 4.6 eV, 5.9 at 6.5 eV, 5.5 at 8.6 eV and 5.5 at 9.4 eV.", "Spin–orbit coupling, which is left out, narrows the least direct gap by 0.30 eV, and may move the onsets by as much."]}, "run_times": {"this_property": ["HSE06 single point with band energies (18 atoms, 36 k-points, bands at 5 k-points): 37 s on 32 vCPUs (Intel Xeon).", "r²SCAN single point with independent-particle optics, 2 runs (18 atoms, 48 k-points): 48 s (1 k-point for the optics, 99 empty bands) and 13 min (131 empty bands, k·p interpolation between the k-points) on 4 vCPUs (Intel Xeon).", "Together these used 75 vCPU-minutes."]}}